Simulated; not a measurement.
{"formula": "InSbSe", "space_group": "Cm", "property": "phonon spectrum", "method": {"name": "harmonic phonons by finite displacements in r²SCAN+rVV10", "program": "The DFT code for the forces and phonopy 4.13 for the dynamical matrices, with our own scripts for the force constants, their interpolation and the sums", "known_error": "In our tests of r²SCAN on insulators without moments, the highest optical frequency at Γ, without any longitudinal shift, was typically 1.3% from the measured one (91 crystals) and the entropy at 298 K 1.2% (62), with nine in ten within about 6 and 4%, but one soft polar mode was 30% too low. Those tests had phonopy's usual interpolation, and not this one, which hasn't been tested against measurement. It's least sure for the softest sound waves, which it can make too stiff or too soft, and so for the displacements, above all in layers, chains or molecules."}, "notes": ["The force constants are from frozen waves at 6 distinct wavevectors, on a superlattice that is at least 8 Å across.", "The LO–TO splitting is from Born charges and ε∞ found by perturbation theory with r²SCAN.", "The optical frequencies at Γ are without the shift of the longitudinal modes.", "The sums over the modes are given whether or not the crystal survives to each temperature, and leave out anharmonicity and thermal expansion.", "An instability between the calculated wavevectors could be missed, as could a weak one to a uniform strain.", "The Debye temperature is that of a Debye spectrum with the same mean frequency, and can lie far from the usual one, which rests on the sound waves.", "Wavevectors q are in the reciprocal axes of the conventional cell.", "The values leave out spin–orbit coupling.", "The remaining notes are on the crystal's structure and ground state.", "The gap in r²SCAN+rVV10 is typically 20 to 30% too narrow, by our tests."], "caution": "Some of these results are doubtful; see the notes after them.", "structure": {"cell": {"a": 15.952, "b": 4.063, "c": 6.801, "beta": 114.14}, "sites": [["In", "2a", 0, 0, 0], ["In", "2a", 0.4903, 0, 0.4518], ["Sb", "2a", 0.1882, 0, 0.2714], ["Sb", "2a", 0.6816, 0, 0.5589], ["Se", "2a", 0.4206, 0, 0.7426], ["Se", "2a", 0.8943, 0, 0.2162]], "relaxed_in": "r²SCAN+rVV10", "starting_structure": "a calculated one from the Alexandria database"}, "values": {"has_imaginary_modes": false, "highest_frequency_cm-1": 221, "optical_frequencies_at_gamma_cm-1": [34, 46, 59, 71, 86, 129, 148, 162, 168, 171, 179, 183, 192, 209, 214], "highest_longitudinal_frequency_at_gamma_cm-1": 221, "frequencies_at_zone_boundary_cm-1": {"q = (1, 0, 1/2)": [10, 29, 32, 52, 54, 54, 80, 83, 130, 136, 162, 172, 178, 183, 188, 194, 208, 216], "q = (0, 0, 1/2)": [12, 26, 33, 52, 54, 56, 79, 83, 129, 138, 162, 172, 178, 183, 187, 193, 206, 220], "q = (1, 0, 0)": [16, 18, 32, 38, 44, 59, 68, 87, 128, 148, 162, 168, 171, 179, 183, 192, 210, 220], "q = (1/2, 1/2, 0)": [38, 43, 53, 59, 79, 81, 84, 85, 137, 143, 166, 166, 172, 180, 192, 196, 202, 206], "q = (1/2, 1/2, 1/2)": [41, 44, 46, 51, 70, 72, 85, 88, 141, 147, 164, 166, 167, 179, 186, 196, 207, 211]}, "dispersion_cm-1": {"(ζ, 0, 0)": {"ζ = 0": [0, 0, 0, 34, 46, 59, 71, 86, 131, 148, 162, 168, 171, 179, 183, 192, 209, 220], "ζ = 1/4*": [6, 7, 14, 34, 46, 59, 70, 86, 131, 148, 162, 169, 171, 179, 183, 192, 209, 220], "ζ = 1/2*": [11, 13, 25, 34, 45, 59, 69, 87, 130, 148, 162, 169, 171, 179, 183, 192, 210, 220], "ζ = 3/4*": [15, 17, 31, 36, 45, 59, 69, 87, 129, 148, 162, 168, 171, 179, 183, 192, 210, 220], "ζ = 1": [16, 18, 32, 38, 44, 59, 68, 87, 128, 148, 162, 168, 171, 179, 183, 192, 210, 220]}, "(0, ζ, 0)": {"ζ = 0": [0, 0, 0, 34, 47, 59, 71, 86, 129, 148, 162, 168, 177, 183, 192, 193, 209, 214], "ζ = 1/4*": [26, 28, 44, 52, 69, 71, 75, 92, 129, 145, 164, 169, 174, 183, 188, 198, 205, 207], "ζ = 1/2*": [40, 41, 53, 59, 80, 81, 84, 85, 137, 143, 166, 166, 172, 180, 192, 196, 202, 206], "ζ = 3/4*": [27, 37, 43, 53, 67, 72, 77, 92, 128, 144, 165, 169, 173, 184, 187, 195, 205, 208], "ζ = 1": [16, 18, 32, 38, 44, 59, 68, 87, 128, 148, 162, 168, 171, 179, 183, 192, 210, 220]}, "(0, 0, ζ)": {"ζ = 0": [0, 0, 0, 34, 46, 59, 72, 86, 129, 148, 162, 171, 179, 181, 183, 192, 212, 221], "ζ = 1/8*": [9, 11, 17, 35, 47, 59, 72, 86, 129, 147, 162, 171, 179, 182, 183, 192, 212, 221], "ζ = 1/4*": [14, 19, 27, 43, 48, 59, 73, 86, 129, 144, 162, 172, 178, 183, 184, 192, 210, 220], "ζ = 3/8*": [13, 25, 31, 50, 51, 57, 76, 85, 129, 140, 162, 172, 178, 183, 186, 192, 207, 220], "ζ = 1/2": [12, 26, 33, 52, 54, 56, 79, 83, 129, 138, 162, 172, 178, 183, 187, 193, 206, 220]}}, "density_of_states": {"bin_width_cm-1": 20, "percent_of_modes": [2, 10, 12, 12, 8, 0, 6, 5, 18, 16, 11, 0]}, "mean_frequency_cm-1": 123, "mean_frequency_by_element_cm-1": {"In": 119, "Sb": 109, "Se": 141}, "debye_temperature_of_the_mean_frequency_K": 236, "widest_gap_cm-1": 35, "branch_groups": [{"branches": 8, "range_cm-1": [0, 92], "kinetic_energy_percent": {"In": 41, "Sb": 35, "Se": 25}}, {"branches": 2, "range_cm-1": [127, 149], "kinetic_energy_percent": {"Sb": 50, "Se": 40}}, {"branches": 8, "range_cm-1": [162, 221], "kinetic_energy_percent": {"Se": 40, "In": 32, "Sb": 28}}], "zero_point_energy_meV_per_atom": 22.9, "vibrational_free_energy_meV_per_atom": {"50 K": 21, "100 K": 14, "200 K": -14, "298 K": -54, "600 K": -219, "1000 K": -497}, "vibrational_entropy_J_per_K_mol_atoms": {"50 K": 8.6, "100 K": 19.1, "200 K": 33.8, "298 K": 43.2, "600 K": 60.3, "1000 K": 73.0}, "isochoric_heat_capacity_J_per_K_mol_atoms": {"50 K": 11.2, "100 K": 18.7, "200 K": 23.0, "298 K": 24.0, "600 K": 24.7, "1000 K": 24.9}, "isochoric_specific_heat_at_298_K_J_per_g_K": 0.229, "mean_on_site_force_constant_N_per_m": {"In": 126, "Sb": 111, "Se": 109}, "rms_displacement_along_one_axis_at_298_K_Å": {"In": 0.135, "Sb": 0.163, "Se": 0.131}, "rms_displacement_along_one_axis_at_0_K_Å": {"In": 0.044, "Sb": 0.047, "Se": 0.046}, "rms_displacement_by_axis_at_298_K_Å": {"In": {"a": 0.15, "b": 0.121, "c": 0.126}, "Sb": {"a": 0.152, "b": 0.142, "c": 0.198}, "Se": {"a": 0.141, "b": 0.119, "c": 0.126}}}, "ground_state": {"method": "r²SCAN+rVV10", "program": "dft", "energy_above_hull_meV_per_atom": 29, "magnetic_order": "none"}, "notes_on_the_results": {"notes": ["For the interpolation, each force constant, apart from the dipoles' part, which is summed by Ewald's method, is shared among its pair's periodic images, with weights that fall as the seventh power of their distance, and the shares are then adjusted to meet Born and Huang's conditions of rotational invariance and zero stress. That leaves the modes at the superlattice's own wavevectors as they were calculated.", "The zone's boundary is listed only where a wave doubles the cell. The softest mode there has 71% of its kinetic energy on Sb, 16% on In and 13% on Se. Sb moves furthest.", "The displacements are rough, since they rest on long waves that slide layers, chains or molecules past one another.", "The dispersion's lines are in the reciprocal axes of the conventional cell, and run from Γ up to the wave that doubles the primitive cell. A point with * is interpolated, which is least sure for the lowest branches, and can make a real mode imaginary, or an imaginary one real. At ζ = 0 the longitudinal modes have their shift for that direction. On a superlattice under 10 Å across, a low mode with * can be off by half or more, as one was in our test of HfVGe."]}, "run_times": {"this_property": ["r²SCAN+rVV10 single point, 25 runs (6 atoms, 128 k-points): 21 to 26 s each on 4 vCPUs (AMD EPYC), summing to 10 min.", "r²SCAN+rVV10 single point, 72 runs (12 atoms, 64 k-points): 11 to 29 s each on 16 vCPUs (AMD EPYC), summing to 20 min.", "r²SCAN DFPT permittivity and Born charges with their ground state (6 atoms, 80 k-points, 675-point k-mesh for the density and further k-points of its own for the field's response): 1.9 min on 16 vCPUs (AMD EPYC).", "phonopy, phonon spectrum and thermal properties from given force constants (6 atoms): 3 s on 4 vCPUs (AMD EPYC).", "phonopy, phonon spectrum and thermal properties from given force constants (6 atoms): 11 s on 1 vCPU (Intel Xeon).", "phonopy, phonon density of states from given force constants (6 atoms): 4 s on 1 vCPU (Intel Xeon).", "phonopy, phonon dispersion from given force constants (6 atoms): 1 s on 1 vCPU (Intel Xeon).", "Together these used 6.4 vCPU-hours."]}}